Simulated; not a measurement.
{"formula": "Au3Ga2Bi", "space_group": "Pmmn", "property": "relaxed structure and formation energy", "method": {"name": "r²SCAN", "program": "dft", "known_error": "On alloys and other crystals with few anions or none in our tests, it missed measured formation enthalpies by 0.05 eV per atom and volumes by 1.5% on average. Its competing phases and elements may have used any of our builds. Put on one zero, their energies agreed within 0.13 meV per atom in nine of ten, but about one magnetic run in fifty ended in another state."}, "notes": ["A learned potential took the relaxation's first steps, and DFT finished it. No distortion of lower symmetry was looked for, except any that an order of spins or orbitals brings, so the crystal may be unstable against one.", "The values with spin–orbit coupling rest on a further run, with no atom moved. All the others leave it out.", "The hull is built from a list of measured and predicted phases of these elements, in the same method. Most of those were relaxed by a learned potential and then loosely by DFT, which in a few left the potential's cell as it was.", "In our tests the cohesive energies of 22 transition metals missed by 0.4 eV per atom on average, and a compound carries its elements' errors in proportion.", "Without spin–orbit coupling, which lowers free atoms of Tl, Pb, Bi and Po, the cohesive energy is too high.", "The states at the Fermi level are averaged over about 0.1 eV.", "A label such as Au1 counts that element's sites, in the structure's order.", "The formation energy is relative to fcc Au, α-Ga and rhombohedral Bi.", "Our list of phases has no other structure of this formula, so none was compared."], "values": {"formation_energy_eV_per_atom": -0.117, "energy_above_hull_meV_per_atom": 39, "cohesive_energy_eV_per_atom": 3.15, "band_gap_eV": 0.0, "states_at_fermi_level_per_eV_per_atom": 0.3, "unenhanced_sommerfeld_coefficient_mJ_per_K2_per_mol_of_atoms": 0.7, "density_g_per_cm3": 12.55, "volume_Å3_per_atom": 20.72, "magnetic_order": "none", "formation_energy_with_spin_orbit_eV_per_atom": -0.11, "band_gap_with_spin_orbit_eV": 0.0, "states_at_fermi_level_with_spin_orbit_per_eV_per_atom": 0.31, "dimensions_of_bonding": 3, "is_polar": false, "nearest_neighbours_Å": {"Au–Ga": 2.54, "Au–Bi": 3.08}, "neighbours": {"Au1": "2 Ga at 2.59 Å (142° apart), 2 Au at 2.91 Å and 4 Bi (2 at 3.18 and 2 at 3.19 Å)", "Au2": "4 Ga (1 at 2.54, 1 at 2.61 and 2 at 2.64 Å), 3 Au (1 at 2.91 and 2 at 3.18 Å) and 2 Bi at 3.08 Å", "Ga": "5 Au at 2.54 to 2.64 Å, 2 Ga at 2.98 Å and 2 Bi at 3.55 Å", "Bi": "8 Au (4 at 3.08, 2 at 3.18 and 2 at 3.19 Å) and 4 Ga at 3.55 Å"}, "shortest_distances_of_other_pairs_Å": {"Bi–Bi": 3.76}, "lowest_mixture_of_other_formulas": [{"formula": "Au3Ga2", "space_group": "Pnma", "share_of_atoms": 0.833, "formation_energy_eV_per_atom": -0.187, "structure_is_from": "Alexandria"}, {"formula": "Bi", "share_of_atoms": 0.167}], "energy_above_that_mixture_meV_per_atom": 39}, "structure": {"origin_choice": 2, "cell": {"a": 3.758, "b": 12.852, "c": 5.148}, "sites": [["Au", "2a", 0.25, 0.25, 0.1698], ["Au", "4e", 0.25, 0.0708, 0.8251], ["Ga", "4e", 0.25, 0.0595, 0.332], ["Bi", "2b", 0.25, 0.75, 0.3289]], "relaxed_in": "r²SCAN", "before_relaxation": {"source": "a calculated one from the Alexandria database", "space_group": "Pmmn", "origin_choice": 2, "cell": {"a": 3.775, "b": 13.043, "c": 5.217}, "sites": [["Au", "2a", 0.25, 0.25, 0.1668], ["Au", "4e", 0.25, 0.0724, 0.8242], ["Ga", "4e", 0.25, 0.06, 0.3297], ["Bi", "2b", 0.25, 0.75, 0.3395]]}}, "notes_on_the_results": {"notes": ["No lower state came from starting with parallel or opposed spins."]}, "run_times": {"relaxation_and_ground_state": ["The learned potential PET-MAD, first guess at the structure, which DFT may not use (12 atoms): 13 s on 4 vCPUs (AMD EPYC).", "r²SCAN single point, 7 runs (12 atoms): from 13 s (144 k-points, light settings) to 28 s (120 k-points, spin-polarised, light settings) on 4 vCPUs (AMD EPYC), summing to 2.5 min.", "r²SCAN single point, 5 runs: from 11 s (12 atoms, 360 k-points) to 25 s (24 atoms, 72 k-points, spin-polarised, light settings) on 16 vCPUs (AMD EPYC), summing to 1.7 min.", "r²SCAN relaxation, 2 runs (12 atoms): 14 s (140 k-points, 6 steps) and 24 s (360 k-points, 5 steps) on 16 vCPUs (AMD EPYC).", "r²SCAN single point with band energies (12 atoms, 216 k-points, bands at 183 k-points): 19 s on 16 vCPUs (AMD EPYC).", "r²SCAN single point with density of states (12 atoms, 96 k-points, 768-point k-mesh for the density of states): 19 s on 16 vCPUs (AMD EPYC).", "r²SCAN+SOC single point with density of states (12 atoms, 96 k-points, 768-point k-mesh for the density of states): 43 s on 16 vCPUs (AMD EPYC).", "Together these used 70 vCPU-minutes."]}}